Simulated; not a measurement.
{"formula": "NiPt3", "space_group": "Pm-3m", "property": "dilute substitutional solute", "of": {"solute": "Mn"}, "method": {"name": "r²SCAN supercell, relaxed in a fixed cell and corrected for its strain", "program": "dft", "known_error": "In pure non-magnetic metals, plain r²SCAN missed 22 measured heats of solution by 0.13 eV on average and up to 0.5, 32 changes of volume by 0.6 Å³ and up to 3.8, with transition metals' the worst, and 18 bindings with a vacancy by 0.07 eV and up to 0.2, and all three heats at saturation were 0.3 to 0.7 eV too high; no compound was checked; no magnet was checked in this functional."}, "notes": ["One atom of Mn took the place of one of Ni or Pt in an antiferromagnetic supercell of 48 atoms that repeats every 9.4 Å, and the atoms were relaxed in the fixed cell. Each of two unlike sites was calculated.", "The values leave out spin–orbit coupling.", "The remaining notes are on the crystal's structure and ground state.", "r²SCAN can give a metal moments that are too large, or that the real one lacks, and can choose the wrong order."], "values": {"replaces": "Ni", "heat_of_solution_from_its_element_eV": -2.02, "chemical_potential_of_the_replaced_atom_for_that_heat_from_its_element_eV": -0.31, "heat_of_solution_at_saturation_eV": -0.03, "change_of_volume_Å3_per_solute_atom": 2.7, "solute_moment_μB": 4.0}, "structure": {"cell": {"a": 3.851}, "sites": [["Ni", "1a", 0, 0, 0], ["Pt", "3c", 0, 0.5, 0.5]], "relaxed_in": "r²SCAN", "starting_structure": "a calculated one from the Materials Project"}, "ground_state": {"method": "r²SCAN", "program": "dft", "energy_above_hull_meV_per_atom": 13, "magnetic_order": "antiferromagnetic"}, "notes_on_the_results": {"notes": ["Its heat of solution on Ni is −2.02 eV, counted from antiferromagnetic δ-Mn (space group Im-3m, lower in r²SCAN than its usual form), so dissolving it gives off heat. That is for the growth of the host that favours the solute most, with a chemical potential, counted from the element at 0 K, of −0.31 eV for Ni, in equilibrium with solid NiPt₂ from Alexandria and solid Ni₂Pt₇ from Alexandria. The heat would be −1.34 eV on Pt, in the growth that favours each. At saturation the heat on Ni is −0.03 eV, with chemical potentials, counted from the elements at 0 K, of −1.99 eV for Mn and −0.31 eV for Ni, in equilibrium with solid NiPt₂ from Alexandria, solid Ni₂Pt₇ from Alexandria and solid MnPt₅ from Alexandria. That heat depends on how stable solid NiPt₂, solid Ni₂Pt₇ and solid MnPt₅ really are, for which only a predicted structure was used. With little or no cost even then, it may dissolve far beyond the dilute limit, or form a compound that isn't listed.", "With the Mn on Ni, relaxing moves the nearest atoms: 12 Pt by 0.02 Å outwards on average. The Mn stays on the site, and as nearest neighbours has 12 Pt at 2.74 Å. By the cell's stress and the host's bulk modulus, each atom of Mn would swell the crystal by 2.7 Å³, or 19% of a mean atom's volume. The Mn has a moment of 4.03 μB. A real solute's may fluctuate or be screened, which this calculation can't show, and its size and heat depend on it. The cell has a net moment of 6.58 μB, along the solute's.", "On Pt the Mn would change the volume by −1.6 Å³, has a moment of 3.90 μB, and has 8 Pt at 2.65 to 2.70 Å and 4 Ni at 2.72 to 2.75 Å.", "No site between the atoms was calculated. Each cell was relaxed again after the Mn had been pushed 0.3 Å off its place, so that no symmetry could hold it. That gained no more than 0.02 eV. A lower form may still have been missed. Zero-point motion and the entropy of vibrations are left out.", "The remaining notes are on the crystal's structure and ground state.", "Another structure of this formula, one built by analogy with a form of CoPt₃, in space group R-3m, lies 10 meV per atom below the crystal."]}, "run_times": {"this_property": ["Choice of a supercell: 3 s on 16 vCPUs (AMD EPYC).", "r²SCAN single point, 3 runs (8 atoms, 1,296 k-points, spin-polarised): 2.0 to 4.1 min each on 4 vCPUs (AMD EPYC), summing to 9.6 min.", "r²SCAN single point, 7 runs (48 atoms, spin-polarised): from 85 s (3×3×3 k-mesh) to 15 min (6×6×6 k-mesh) on 16 vCPUs (AMD EPYC), summing to 37 min.", "r²SCAN relaxation in a fixed cell, 6 runs (48 atoms, 3×3×3 k-mesh, spin-polarised): from 97 s (3 steps) to 6.0 min (5 steps) on 16 vCPUs (AMD EPYC), summing to 21 min.", "Together these used 16 vCPU-hours.", "Its runs, timed or not, include those on the perfect crystal, but not any shared ones behind its elements' energies and its competing phases."]}}